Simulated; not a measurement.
{"formula": "Zn2Sn2As3P", "space_group": "C2", "property": "point defect", "of": {"defect": "Li on Zn's site"}, "method": {"name": "r²SCAN+rVV10 supercell at one k-point, searched from several starting structures in PBEsol, corrected for its size, and set against HSE06's band edges", "program": "VASP 6.6.1, with our DFT code for the band edges and the permittivity, and pydefect 0.10.1 for the correction", "known_error": "Twenty-four acceptors' levels were 0.26 eV from measured ones on average, and mostly too deep; formation energies were 0.5 eV off for Schottky and Frenkel pairs, nearly all in halides, and a like calculation of neutral oxygen vacancies was 0.8 eV off."}, "notes": ["Charges from +1 to −1 were calculated, in a supercell of 48 atoms whose images lie 10.8 Å apart. There, at one mean-value k-point, away from Γ, VASP relaxed eight defect structures with PBEsol, and then, with r²SCAN+rVV10, the best at each charge that the defect held. A relaxation stops, often at its first step in the second functional, once it is predicted to gain under 4 meV more in the first or 8 meV in the second, and that gain is counted. One that runs out of steps may have up to 50 meV left. The size correction (after Kumagai and Oba) uses a static permittivity of 14.5 to 15.1 by axis.", "Only the nearest neighbours are listed, so longer bonds may be left out."], "caution": "Some of these results are doubtful; see the notes after them.", "structure": {"cell": {"a": 12.968, "b": 5.792, "c": 5.775, "beta": 116.44}, "sites": [["Zn", "4c", 0.1206, 0, 0.8604], ["Sn", "4c", 0.1244, 0.4877, 0.3776], ["As", "2a", 0, 0.7662, 0], ["As", "4c", 0.2499, 0.7416, 0.7769], ["P", "2b", 0, 0.2252, 0.5]], "relaxed_in": "r²SCAN+rVV10", "starting_structure": "a calculated one from the Open Quantum Materials Database"}, "values": {"host_band_gap_eV": 0.97, "stable_charges": [0, -1], "transition_levels": [{"charges": "0/-1", "above_valence_band_eV": 0.02, "below_conduction_band_eV": 0.95, "kind": "shallow acceptor"}], "formation_energy_with_fermi_level_at_valence_band_top_eV": {"0": 0.87, "-1": 0.89}, "formation_energy_with_fermi_level_in_mid_gap_eV": 0.41, "growth_for_these_energies": {"favours_the_defect": "most", "chemical_potentials_from_elements_at_0_K_eV": {"Li": -1.12, "Zn": -0.68}, "in_equilibrium_with": ["solid ZnSnAs₂ from the Materials Project", "solid LiP₂ (structure by analogy)", "solid LiSn₂As₂ from our own calculations"]}}, "ground_state": {"method": "r²SCAN+rVV10", "program": "our DFT code", "energy_above_hull_meV_per_atom": 2, "magnetic_order": "none"}, "notes_on_the_results": {"notes": ["Aligned by the mean electrostatic potential, HSE06's valence-band top lies 0.19 eV below r²SCAN+rVV10's, and its conduction-band bottom 0.21 eV above r²SCAN+rVV10's, whose gap is 0.57 eV with the supercell's settings. These values leave out spin–orbit coupling, which narrows the ground state's gap by 0.07 eV. Unless it is said below, a deep level stays put while those edges move, so its depth changes by that edge's shift.", "The level (0/−1) is shallow: no deeper state of its hole was found by a search that began in PBEsol, and a hydrogen-like model with a calculated band mass of 0.26 free-electron masses binds it by roughly 0.017 eV.", "At a charge of −1, it has 1 P at 2.38 Å and 3 As at 2.45 Å, where Zn had 1 P at 2.36 Å and 3 As at 2.46 Å.", "These energies put the crystal 2 meV per atom above its competing phases of other formulas, which is within the functional's error, so it is taken as level with them, which narrows the chemical potentials' range or fixes them.", "These numbers aren't settled, and are only for information. With the Fermi level at the valence-band top, the formation energy came out at 2.85 eV at a charge of +1.", "With the Fermi level less than 0.08 eV below the conduction-band bottom its energy is below zero, so it would form until it had pushed the Fermi level back.", "The remaining notes are on the crystal's structure and ground state.", "At its size, the gap in r²SCAN+rVV10 is typically 20 to 40% too narrow, by our tests, and can be under half the real one."]}, "run_times": {"this_property": ["Our DFT code, r²SCAN single point, 2 runs (8 atoms): 11 s (48 k-points) and 22 s (200 k-points) on 4 vCPUs (AMD EPYC).", "Our DFT code, r²SCAN single point with band energies (8 atoms, 135 k-points, bands at 172 k-points): 15 s on 16 vCPUs (AMD EPYC).", "Our DFT code, r²SCAN single point with band energies, 2 runs (8 atoms): 12 s (5×5×5 k-mesh, bands at 4 k-points) and 19 s (135 k-points, bands at 5 k-points) on 4 vCPUs (AMD EPYC).", "Our DFT code, HSE06 single point with band energies (8 atoms, 75 k-points, bands at 3 k-points): 1.9 min on 16 vCPUs (AMD EPYC).", "Our DFT code, r²SCAN DFPT Γ-point phonons, permittivity and Born charges with their ground state (8 atoms, 200 k-points, further k-points of its own for the field's response): 3.7 min on 16 vCPUs (AMD EPYC).", "pydefect, finite-size charge corrections, 7 runs: 2 to 3 s each on 4 vCPUs, summing to 17 s.", "Its runs, timed or not, include those on the perfect crystal, and any on an element, but not those behind its hull of competing phases."]}}